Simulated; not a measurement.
{"formula": "GdAg2InO4", "space_group": "P-3m1", "property": "magnetic ground state among collinear orders", "method": {"name": "r²SCAN", "program": "dft", "known_error": "On compounds whose moments are Gd's in our tests, it told rightly whether a magnet has a net moment or is an antiferromagnet in 74 of 88, and gave a net moment to 14 of the 68 antiferromagnets. Its competing phases and elements may have used any of our builds. Put on one zero, their energies agreed within 0.13 meV per atom in nine of ten, but about one magnetic run in fifty ended in another state."}, "notes": ["The moments are spins alone, and a site's is that within a sphere whose radius is about 0.4 of its atom's shortest bond.", "The gap of an oxide of Zn, Cd, In or tetravalent Sn in r²SCAN is often half the real one.", "The nearest spins form triangles, whose three spins can't all be opposed. So a non-collinear order, which this search leaves out, may be lower."], "caution": "Some of these results are doubtful; see the notes after them.", "values": {"magnetic_order": "antiferromagnetic", "kind_of_order_is_decided_in_this_method": true, "net_moment_μB_per_formula_unit": 0.0, "site_moments_μB": {"Gd": [6.83, -6.83]}, "list_of_orders": [{"order": "the ground state's order (spins opposed in 2/3 of the Gd–Gd pairs at 3.44 Å, 2/3 at 5.95 Å and all at 12.53 Å)", "energy_meV_per_magnetic_atom": -5.9}, {"order": "spins opposed in 2/3 of the Gd–Gd pairs at 3.44 Å, 2/3 at 5.95 Å and none at 12.53 Å", "energy_meV_per_magnetic_atom": -5.9}, {"order": "spins opposed in 2/3 of the Gd–Gd pairs at 3.44 Å, 1/3 at 5.95 Å and none at 12.53 Å", "energy_meV_per_magnetic_atom": -5.9}, {"order": "spins opposed in 1/3 of the Gd–Gd pairs at 3.44 Å, 2/3 at 5.95 Å and none at 12.53 Å", "energy_meV_per_magnetic_atom": -3.0}, {"order": "parallel spins", "energy_meV_per_magnetic_atom": 0}]}, "structure": {"cell": {"a": 3.438, "c": 12.526}, "sites": [["Ag", "2d", "1/3", "2/3", 0.2541], ["Gd", "1a", 0, 0, 0], ["In", "1b", 0, 0, 0.5], ["O", "2d", "1/3", "2/3", 0.0896], ["O", "2d", "1/3", "2/3", 0.42]], "relaxed_in": "r²SCAN", "starting_structure": "a calculated one from the Open Quantum Materials Database"}, "ground_state": {"method": "r²SCAN", "program": "dft", "energy_above_hull_meV_per_atom": 37}, "notes_on_the_results": {"notes": ["By their coarse meshes of k-points, the list's energies can be several meV off.", "Spins are opposed in 2/3 of the Gd–Gd pairs at 3.44 Å. The spins form alternating (011) layers, 2.9 Å apart.", "This is the lowest state found from six collinear starts. The list's distances and energies, per Gd, are from rougher runs with fewer k-points, on the structure relaxed from parallel spins. With the full k-points, and relaxed only where that promised a gain, this state lies 5.9 meV per Gd below parallel spins. Relaxing this order promised next to no gain, so its structure is the one to which the parallel start relaxed. The list leaves out further states, from 0.0 up."]}}